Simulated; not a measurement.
{"formula": "Y2Ga4Al3", "space_group": "Cmce", "property": "plasma frequency and Fermi velocity", "method": {"name": "r²SCAN", "program": "The DFT code and BoltzTraP2 26.3.1", "known_error": "In our tests on 28 metals, its plasma frequencies missed the measured ones by 13% in the median and were mostly too high, most of all in the magnets Fe and FeSn, at 1.7 and 2.6 times the measured."}, "notes": ["BoltzTraP2 interpolated the bands from 1928 irreducible k-points. The sums over the Fermi surface are at 300 K, without spin–orbit coupling. The plasma frequency is Drude's, unscreened. All electrons are taken to have one mean free path λ, which isn't calculated. Correlations that make electrons heavier are left out."], "structure": {"cell": {"a": 5.752, "b": 15.275, "c": 7.771}, "sites": [["Y", "8f", 0, 0.112, 0.4117], ["Ga", "8e", 0.25, 0.4478, 0.25], ["Ga", "8f", 0, 0.181, 0.0372], ["Al", "4a", 0, 0, 0], ["Al", "8e", 0.25, 0.2804, 0.25]], "relaxed_in": "r²SCAN", "starting_structure": "a calculated one from the Alexandria database"}, "values": {"plasma_frequency_eV": 4.13, "rms_fermi_velocity_1e5_m_per_s": 6.31, "resistivity_times_mean_free_path_1e-16_ohm_m2": 19.5, "lowest_plasma_frequency_eV": 3.21, "highest_plasma_frequency_eV": 4.74, "resistivity_times_mean_free_path_along_best_axis_1e-16_ohm_m2": 15.4, "resistivity_times_mean_free_path_along_worst_axis_1e-16_ohm_m2": 28.0}, "ground_state": {"method": "r²SCAN", "program": "dft", "energy_above_hull_meV_per_atom": 26, "magnetic_order": "none"}, "notes_on_the_results": {"notes": ["The plasma frequency is 4.74 eV along a, 4.27 along c and 3.21 along b, with a root mean square of 4.13. On their own k-mesh, these sums have 0.31 states per eV and atom at the Fermi level.", "The resistivity times λ is 15.4 × 10⁻¹⁶ Ω m² along a, 18.6 along c and 28.0 along b, with a harmonic mean of 19.5."]}, "run_times": {"this_property": ["r²SCAN single point with band energies, 10 runs (18 atoms, 144 k-points): from 14 s (bands at 50 k-points) to 47 s (bands at 770 k-points) on 16 vCPUs (AMD EPYC), summing to 5.2 min.", "BoltzTraP2, band interpolation and Boltzmann transport, 5 runs (18 atoms): from 3 s (7 bands, 50 irreducible k-points) to 20 s (8 bands, 1,928 irreducible k-points) on 4 vCPUs (Intel Xeon), summing to 38 s.", "Together these used 85 vCPU-minutes."]}}